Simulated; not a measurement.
{"formula": "K2AgSbCl8", "space_group": "P-1", "property": "point defect", "of": {"defect": "Cl vacancy", "site": ["Cl", "2i", 0.1334, 0.651, 0.1023]}, "method": {"name": "r²SCAN+rVV10 supercell at one k-point, searched from several starting structures in PBEsol, corrected for its size, and set against HSE06's band edges", "program": "VASP 6.6.1, with our DFT code for the band edges and the permittivity, and pydefect 0.10.1 for the correction", "known_error": "Seven anion vacancies' levels were 0.6 eV from measured ones on average; formation energies were 0.5 eV off for Schottky and Frenkel pairs, nearly all in halides, and a like calculation of neutral oxygen vacancies was 0.8 eV off."}, "notes": ["Each charge's spin was chosen at a k-point that splits degenerate levels, and in PBEsol unless another came close there, so a higher one may be the true one. Only the nearest neighbours are listed, so longer bonds may be left out.", "The remaining notes are on the crystal's structure and ground state.", "r²SCAN+rVV10 puts Cu's and Ag's filled d levels too high, so such a compound's gap is typically 1 to 2 eV too narrow, and can close."], "caution": "Some of these results are doubtful; see the notes after them.", "structure": {"cell": {"a": 6.087, "b": 6.994, "c": 8.504, "alpha": 73.61, "beta": 74.49, "gamma": 76.38}, "sites": [["K", "2i", 0.3763, 0.4187, 0.8267], ["Ag", "1a", 0, 0, 0], ["Sb", "1f", 0.5, 0, 0.5], ["Cl", "2i", 0.1334, 0.651, 0.1023], ["Cl", "2i", 0.1661, 0.8491, 0.634], ["Cl", "2i", 0.2735, 0.3291, 0.4999], ["Cl", "2i", 0.4304, 0.0263, 0.2261]], "relaxed_in": "r²SCAN+rVV10", "starting_structure": "a calculated one from the Alexandria database"}, "values": {"stable_charges": null, "transition_levels": null, "formation_energy_with_fermi_level_at_valence_band_top_eV": null, "formation_energy_with_fermi_level_in_mid_gap_eV": null}, "ground_state": {"method": "r²SCAN+rVV10", "program": "our DFT code", "energy_above_hull_meV_per_atom": 33, "magnetic_order": "none"}, "notes_on_the_results": {"notes": ["Charges from +1 to −3 were calculated, in a supercell of 48 atoms whose images lie 10.8 Å apart. There, at one mean-value k-point, away from Γ, VASP relaxed eleven defect structures with PBEsol, and then, with r²SCAN+rVV10, the best at each charge that the defect held. A relaxation stops, often at its first step in the second functional, once it is predicted to gain under 4 meV more in the first or 8 meV in the second, and that gain is counted. One that runs out of steps may have up to 50 meV left. The size correction (after Kumagai and Oba) uses a static permittivity of 4.4 to 7.3 by axis. Of three sites it is on the one that is lowest at a charge of +1, by 0.33 and 0.56 eV in PBEsol. Its other charges were started only there, and on another site its levels may differ. Of the four sites that Cl has, only three were calculated.", "The band edges are HSE06's, by our DFT code, 2.1 eV apart. Aligned by the mean electrostatic potential, HSE06's valence-band top lies 0.65 eV below r²SCAN+rVV10's, and its conduction-band bottom 0.31 eV above r²SCAN+rVV10's, whose gap is 1.12 eV with the supercell's settings. These values leave out spin–orbit coupling, which narrows the ground state's gap by 0.02 eV. Unless it is said below, a deep level stays put while those edges move, so its depth changes by that edge's shift.", "The defect's levels aren't settled, since at a charge of −3 the whole cell rearranged. Started from the same rearrangement, the perfect supercell gains nothing that matters in PBEsol, so the rearrangement is the defect's own, and reaches too far for this cell.", "The study goes on without counting those runs of the defect, so none of the numbers below is settled. That leaves no calculated state at a charge of −3, though one there may be stable. It may lie far lower, so any formation energy below may be far too high, and any charge beyond those that were calculated is a guess. As the Fermi level rises through the gap, the defect's charge goes from +1 to 0, then −1, then −2. (+1/0) lies 1.11 eV above the valence-band top and 0.97 eV below the conduction-band bottom. (0/−1) lies 1.43 eV above the valence-band top and 0.65 eV below the conduction-band bottom. (−1/−2) lies 1.86 eV above the valence-band top and 0.22 eV below the conduction-band bottom. A missing state could only deepen the donor level.", "At a charge of +1, one Ag atom nearby moves 2.0 Å away from the site, and then has 3 Cl at 2.39 to 2.61 Å. At a charge of 0, with one unpaired electron and 82% of the atoms' spin on one Sb and five Cl, one Ag atom nearby moves 1.9 Å away from the site, and then has 4 Cl at 2.39 to 2.89 Å. At a charge of −1, one Ag atom nearby moves 1.8 Å away from the site, and then has 3 Cl at 2.38 to 2.88 Å. At a charge of −2, with one unpaired electron and 77% of the atoms' spin on one Sb and four Cl, one Ag atom nearby moves 1.9 Å away from the site, and then has 4 Cl at 2.41 to 2.91 Å.", "Formation energy, not settled: 0.87 eV with the Fermi level in mid-gap (−0.17 eV at the valence-band top and 0.07 eV at the conduction-band bottom), with a chemical potential, counted from the element at 0 K, of −0.70 eV for Cl, in equilibrium with solid KCl from the Materials Project, solid KSbCl₆ from the Materials Project and solid K₂SbCl₅ from the Materials Project. By these energies the crystal can't form from Cl₂ at 1000 K and 1 bar (−1.20 eV for Cl), so, of the growths that its competing phases allow, the one that needs the least of that gas is taken, whether or not it is the best. Where the energy is below zero, the defect would form until it had moved the Fermi level. These energies put the crystal 33 meV per atom above its competing phases of other formulas, so it is taken as level with them, which narrows the chemical potentials' range or fixes them.", "At a charge of 0 the defect can capture a hole from the valence-band top, which frees 1.11 eV. Its luminescence isn't settled, since its levels aren't, so these numbers are only for information. The atoms then move, by 4.0 amu^½ Å in mass-weighted distance, and give 0.62 eV to phonons, so the emission peaks at 0.49 eV. Of that relaxation, 0.15 eV is the correction for the cell's size, mostly for the ions' polarisation beyond it. The motion and its forces are only those within the cell. By the forces that set off that motion, the phonons' mean energy is 24 meV, and so the Huang–Rhys factor is 26. That makes the band 0.28 eV wide at half its height in the cold, and 0.43 eV at 300 K. The two states' parabolas cross 0.10 eV up, which is the classical barrier to capture without light. Any error in HSE06's gap passes into these energies.", "At a charge of −3 at least one starting structure didn't settle, or rearranged the whole cell, and is left out. The spin isn't settled, since with two unpaired electrons the charge of −1 lies only about 0.14 eV higher than with none. That near the conduction-band bottom, and at so high a charge, (−1/−2) may not lie in the gap at all, given the error of the correction for the cell's size. At a charge of −2 the defect has more electrons than its kind usually holds. The extra electrons may be trapped on the host's atoms beside it, and no run shows whether they would be lower if trapped far away.", "These further numbers aren't settled. A state at a charge of −3 isn't counted, since the whole cell rearranged. If it is counted, then by r²SCAN+rVV10's own states, at +1, 0, −1, −2 and −3, (−2/−3) lies 0.04 eV below the conduction-band bottom."]}, "run_times": {"this_property": ["Our DFT code, r²SCAN single point (12 atoms, 36 k-points): 10 s on 4 vCPUs (Intel Xeon).", "Our DFT code, r²SCAN single point (12 atoms, 120 k-points): 15 s on 16 vCPUs (Intel Xeon).", "Our DFT code, r²SCAN single point with band energies, 2 runs (12 atoms, 36 k-points): 6 s (bands at 117 k-points) and 17 s (bands at 61 k-points) on 16 vCPUs.", "Our DFT code, r²SCAN single point with band energies, 2 runs (12 atoms): 14 s (36 k-points, bands at 15 k-points) and 22 s (60 k-points, bands at 4 k-points) on 4 vCPUs (Intel Xeon).", "Our DFT code, HSE06 single point with band energies (12 atoms, 60 k-points, bands at 4 k-points): 3.0 min on 32 vCPUs (Intel Xeon).", "Our DFT code, r²SCAN DFPT Γ-point phonons, permittivity and Born charges with their ground state (12 atoms, 75 k-points, further k-points of its own for the field's response): 2.2 min on 16 vCPUs (Intel Xeon).", "pydefect, finite-size charge corrections, 15 runs: 2 to 3 s each on 4 vCPUs (AMD EPYC), summing to 40 s.", "Its runs, timed or not, include those on the perfect crystal, and any on an element, but not those behind its hull of competing phases."]}}